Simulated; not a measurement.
{"subject": "Segregation of Ti to the coincidence interface of Ir(111) with Al-terminated α-Al2O3(0001)", "series": ["Guests at the coincidence interface of Ir(111) with Al-terminated α-Al2O3(0001), in which the guest changes", "Ti at the interfaces of Ir (fcc), in which the other material or the faces that meet changes"], "method": "Plane-wave PAW r²SCAN, at a cutoff of 570 eV, with no spin–orbit coupling, zero-point energy or entropy. The periodic cell has 152 sites and one guest for every 0.77 nm² of the interface, 9.4 Å from its images. Its size is fixed, and its second interface, whose atoms are held, is 13.1 Å away across the Ir. The learned potential PET-MAD proposed forms at the interface from 19 starts. r²SCAN relaxed 5 of those forms, mostly the likeliest to be lowest. The perfect crystal, in a cell of 108 sites, was searched likewise. The starts had the guest both on sites and in holes, and an atom that it replaces goes to the perfect crystal. A guest beside a vacancy wasn't tried, and a large one may lie lower there. Nor was it tried on the sites of the Al2O3 or inside that, where it may lie lower. Relaxations ran to 0.015 eV/Å, looser than the program's default, on 6 k-points with a Gaussian smearing of 0.25 eV. Each energy is a single point on 36 k-points, at a smearing of 0.15 eV, with a search for lower electronic states, extrapolated to no smearing. In those the program solves a few k-points and interpolates to the rest, which isn't its default, and the search's trials take a coarser mesh. The other cells' meshes are about as dense. The other methods are such single points on r²SCAN's lowest structures, scaled to their own volume of Ir: PBEsol (510 eV, lengths × 0.9959) and RPBE (510 eV, lengths × 1.011). Neighbours are an element's atoms up to 1.25 times as far as its nearest. A segregation energy is a form's energy less that of the guest's lowest form in the perfect crystal, so a negative one means that the interface binds it. Whether the guest would dissolve or precipitate isn't tested.", "known_errors": "In our tests on 6 cases at interfaces, twice the area moved the lowest segregation energy by 0.04 eV on average (8% of the mean size, and at most 0.11 eV), and the change in the work of separation by 0.07 eV on average (8% of the mean size, and at most 0.18 eV). Harder searches on other potentials found a form over 0.05 eV lower, in the bulk or at the interface, in none of 20 random cases, and on the faces in 4 of 20. None of those tests had a compound wire or SiO2. ", "lab_check": "Too few measurements could be compared to pass or fail our segregation energies at interfaces. Against the only one, a loosely measured enthalpy at Al's interface with Al₂O₃, r²SCAN bound the guest too weakly, by 57% of the measured size.", "clean_interface": {"method": "r²SCAN", "surface_cells_of_wire_and_partner": [3, 1], "angle_between_their_shortest_lattice_vectors_deg": 30.0, "wire_strain_percent": 0, "partner_principal_strains_percent": [-1.1, -1.1], "wire_thickness_A": 13.1, "partner_thickness_A": 9.6, "wire_atoms_in_a_full_layer": 12, "wire_atoms_added_at_the_interface": 0, "wires_outer_layers": [{"atoms": 12, "spacing_from_the_partners_first_layer_A": 2.04}], "pairs_across_the_interface": {"Ir-Al": {"shortest_A": 2.61, "within_3.14_A": {"pairs_per_nm2": 15.6, "mean_A": 2.61}}, "Ir-O": {"shortest_A": 2.55}}, "work_of_separation_J_m2": 1.23, "work_of_parting_one_layer_within_the_wire_J_m2": 4.98, "found_by": "learned potentials' searches over translations and the number of the wire's atoms, with the lowest forms relaxed in r²SCAN. The orientation and termination were chosen, and the interface was kept sharp.", "works_between_the_materials": "They're of this form in a slab with the oxide's far face bare, since a second interface raises them."}, "in_the_perfect_crystal": [{"form": "in place of Ir", "r²SCAN": {"site_without_the_guest": {"neighbours": "12 Ir at a mean 2.72 Å", "Voronoi_volume_A3": 14.2}, "guest_to_neighbours_A": {"Ir": [2.7, 2.7, 2.7, 2.7, 2.7, 2.7, 2.7, 2.71, 2.71, 2.71, 2.71, 2.71]}, "guest_Voronoi_volume_A3": 14.0, "largest_move_of_the_host_A": 0.03, "guest_Bader_charge_e": 1.62}}], "at_the_interface": [{"form": "in place of Ir, 3.2 Å from the plane (the tightest site)", "such_places_per_nm2": 5.21, "r²SCAN": {"site_without_the_guest": {"neighbours": "12 Ir at a mean 2.71 Å", "Voronoi_volume_A3": 14.0}, "guest_to_neighbours_A": {"Ir": [2.63, 2.64, 2.64, 2.69, 2.69, 2.69, 2.69, 2.69, 2.69, 2.74, 2.74, 2.74]}, "guest_Voronoi_volume_A3": 13.7, "largest_move_of_the_host_A": 0.03, "guest_Bader_charge_e": 1.63, "segregation_energy_eV": -0.57}}, {"form": "in place of Ir, 3.2 Å from the plane", "such_places_per_nm2": 5.21, "r²SCAN": {"site_without_the_guest": {"neighbours": "12 Ir at a mean 2.72 Å", "Voronoi_volume_A3": 14.2}, "guest_to_neighbours_A": {"Ir": [2.68, 2.68, 2.68, 2.69, 2.69, 2.69, 2.69, 2.69, 2.69, 2.77, 2.77, 2.77]}, "guest_Voronoi_volume_A3": 14.0, "largest_move_of_the_host_A": 0.03, "guest_Bader_charge_e": 1.64, "segregation_energy_eV": -0.53}}, {"form": "in place of Ir, 3.2 Å from the plane", "such_places_per_nm2": 5.21, "r²SCAN": {"site_without_the_guest": {"neighbours": "12 Ir at a mean 2.71 Å", "Voronoi_volume_A3": 14.0}, "guest_to_neighbours_A": {"Ir": [2.64, 2.64, 2.64, 2.69, 2.69, 2.69, 2.69, 2.69, 2.69, 2.74, 2.74, 2.74]}, "guest_Voronoi_volume_A3": 13.7, "largest_move_of_the_host_A": 0.03, "guest_Bader_charge_e": 1.63, "segregation_energy_eV": -0.51}}, {"form": "in place of Ir, 1.0 Å from the plane (the roomiest site)", "such_places_per_nm2": 15.62, "r²SCAN": {"site_without_the_guest": {"neighbours": "1 O at a mean 2.55 Å, 1 Al at a mean 2.61 Å and 9 Ir at a mean 2.72 Å", "Voronoi_volume_A3": 14.5}, "guest_to_neighbours_A": {"O": [2.16], "Ir": [2.64, 2.65, 2.68, 2.7, 2.76, 2.76, 2.83, 2.84, 2.84], "Al": [2.67]}, "guest_Voronoi_volume_A3": 14.1, "largest_move_of_the_host_A": 0.24, "guest_Bader_charge_e": 1.67, "segregation_energy_eV": 0.14}}, {"form": "interstitial, 0.5 Å from the plane, towards the Al2O3", "such_places_per_nm2": 5.21, "r²SCAN": {"nearest_site_of_the_clean_cell_A": 1.81, "guest_to_neighbours_A": {"O": [1.94, 1.94, 1.95], "Ir": [2.43, 2.43, 2.43], "Al": [2.63, 2.82, 2.82, 2.82]}, "guest_Voronoi_volume_A3": 10.7, "largest_move_of_the_host_A": 0.45, "guest_Bader_charge_e": 1.83, "segregation_energy_eV": 0.44}}], "lowest_form": {"segregation_energy_eV": {"r²SCAN": -0.57, "PBEsol": -0.54, "RPBE": -0.52}, "agreement": "The methods agree on the sign. In r²SCAN, PBEsol and RPBE the interface binds the guest. They span 0.05 eV, or 9% of the largest."}, "cohesion": {"method": "The cell is parted between its two materials by 13 Å of vacuum, with a dipole correction, and relaxed. The change in the work of separation is the guest's energy on the faces less that in its lowest form at the interface (Rice and Wang's measure), so a positive one strengthens it and a negative one embrittles it. This is ideal brittle parting, with no plasticity, and it matters only as far as the guest gathers there. r²SCAN relaxed 2 of the potential's forms on the faces. The two materials stay joined at the cell's second interface.", "lab_check": "This sort missed its lab check, of the sign of a guest's effect on adhesion. With the guest in the lowest form that counted on either face, r²SCAN (in some cases r²SCAN+rVV10) had the right sign in 12 of 13 cases where it lowers a measured adhesion, and in 6 of 11 where it raises one (3 of 11 before we found values on oxides' faces unsound, and stopped counting them). With the guest kept on the wire's face those were 9 of 13 and 9 of 11. Most of the measurements are loose, and a bare face can be far more reactive than a real one.", "with_the_guest_on_the_face_of_the_wire": {"form": "in place of Ir, 2.1 Å beneath the outermost plane of the face of Ir", "r²SCAN": {"site_without_the_guest": {"neighbours": "12 Ir at a mean 2.71 Å", "Voronoi_volume_A3": 14.0}, "guest_to_neighbours_A": {"Ir": [2.61, 2.61, 2.61, 2.69, 2.69, 2.69, 2.69, 2.69, 2.69, 2.76, 2.77, 2.77]}, "guest_Voronoi_volume_A3": 13.7, "largest_move_of_the_host_A": 0.03, "guest_Bader_charge_e": 1.63, "change_in_work_function_eV": -0.08, "segregation_energy_eV": -0.5}, "change_in_work_of_separation_eV_per_guest": {"r²SCAN": 0.07, "PBEsol": 0.1, "RPBE": 0.08}, "at_this_coverage": {"r²SCAN": {"J_m2": 0.01, "percent_of_the_clean_work": 1.2}}, "agreement": "The methods agree on the sign. In r²SCAN, PBEsol and RPBE it raises the work of this parting, which may not be the easiest. They span 0.03 eV, or 30% of the largest."}, "with_the_guest_on_the_face_of_the_other_material": "No value is given. In this cell a guest there can trade electrons with the wire, through the second interface, which it couldn't once they were parted. "}, "structure": {"about": "The lowest form at the interface, relaxed in r²SCAN, in Å, from the guest outwards. The interface is normal to z.", "cell": [[8.156, 4.709, 0.0], [-8.156, 4.709, 0.0], [0.0, 0.0, 22.631]], "atoms": "Ti 0.00 0.00 0.00; Ir 1.31 -0.81 2.14; Ir 0.05 1.54 2.14; Ir -1.36 -0.73 2.14; Ir 1.35 -2.33 -0.06; Ir -2.69 0.00 -0.06; Ir 1.34 2.33 -0.06; Ir -1.34 -2.33 -0.03; Ir -1.34 2.33 -0.03; Ir 2.69 0.00 -0.03; Ir 1.35 0.78 -2.25; Ir 0.00 -1.56 -2.25; Ir -1.35 0.78 -2.25; Ir 2.71 1.62 2.14; Ir -2.76 1.53 2.14; Ir 0.05 -3.16 2.14; Ir 2.71 -1.57 -2.24; Ir 0.00 3.13 -2.24; Ir -2.71 -1.57 -2.24; Ir 1.31 3.90 2.14; Ir -4.04 -0.82 2.14; Ir 2.73 -3.09 2.14; Ir -4.08 2.35 -0.06; Ir -4.08 -2.35 -0.06; Ir 4.08 0.78 -2.24; Ir -2.72 3.14 -2.24; Ir -4.08 0.78 -2.24; Ir 4.14 -0.82 2.15; Ir 1.36 -0.79 -4.48; Ir 0.00 1.57 -4.48; Ir -1.36 -0.78 -4.48; O 0.05 1.49 4.70; O 1.27 -0.79 4.70; O -1.32 -0.70 4.70; Al 2.71 0.00 4.19; Al -1.36 2.35 4.19; Al -1.36 -2.35 4.19; Ir -5.44 0.00 -0.03; Ir 5.44 0.00 -0.06; Ir 2.72 1.57 -4.51; Ir -2.73 1.57 -4.51; Ir 0.00 -3.15 -4.51; O 2.75 1.66 4.70; O 0.05 -3.21 4.70; O -2.81 1.56 4.70; Al 0.00 0.00 5.87; Ir 5.37 1.54 2.14; Ir -5.44 -1.57 -2.24; Ir 2.71 -3.14 -4.49; Ir 1.36 3.92 -4.49; Ir 4.07 -0.78 -4.49; Ir -1.36 3.92 -4.49; Ir -4.08 -0.78 -4.49; Ir -2.71 -3.14 -4.49; Al 1.36 -2.35 5.60; Al 1.36 2.35 5.60; Al -2.72 0.00 5.60; O 2.75 -3.05 4.69; O 1.27 3.91 4.69; O -4.02 -0.86 4.69; O 4.13 -0.86 4.68; Ir 0.00 0.00 -6.67; Al -5.44 0.00 4.19; O 1.35 0.89 6.85; O 0.10 -1.62 6.85; O -1.45 0.72 6.85; Ir 6.80 -0.71 2.15; Ir 6.79 0.79 -2.24; Ir -6.80 0.78 -2.24; Ir 2.71 0.00 -6.68; Ir -1.36 2.35 -6.68; Ir -1.36 -2.35 -6.68; Ir 1.36 2.35 -6.72; Ir 1.36 -2.35 -6.72; Ir -2.72 0.00 -6.72; O 5.34 1.56 4.68; O 2.63 -1.63 6.84; O 0.09 3.09 6.84; O -2.73 -1.46 6.84; Al 4.08 2.35 5.86; Al -4.08 2.35 5.86; Al 5.44 0.00 5.59; O 2.63 3.08 6.84; O 1.35 -3.82 6.84; O -3.98 0.73 6.84; O 4.17 0.73 6.84; Ir -8.15 0.00 -0.06; Ir 4.07 -2.35 -6.67; Ir 0.00 4.71 -6.67; Ir -4.08 -2.35 -6.67; Al 2.72 0.00 7.70; Al -1.36 2.35 7.70; Al -1.36 -2.36 7.70; O 6.83 -0.70 4.68; Ir -5.44 0.00 -6.68; Al 1.36 2.35 8.19; Al 1.36 -2.36 8.19; Al -2.72 0.00 8.19; Ir 5.44 0.00 -6.71; O 5.43 -1.46 6.84; Ir 1.36 0.72 -8.89; Ir -1.30 0.81 -8.89; Ir -0.06 -1.54 -8.89; O 1.45 -0.73 9.04; O -0.10 1.62 9.04; O -1.35 -0.89 9.04; Al -5.44 0.00 7.70; Ir 2.77 -1.54 -8.89; Ir -0.06 3.17 -8.89; Ir -2.72 -1.63 -8.89; O 2.72 1.46 9.04; O -0.10 -3.09 9.04; O -2.63 1.63 9.04; O 6.70 0.72 6.84; Ir 4.02 0.82 -8.89; Ir -2.72 3.07 -8.89; Ir -1.30 -3.89 -8.89; Al 5.44 0.00 8.18; Ir -4.13 0.82 -8.89; O 3.98 -0.74 9.04; O -1.36 3.82 9.04; O -2.63 -3.08 9.04; O -4.18 -0.74 9.04; Al 0.00 0.00 10.02; Al 8.16 0.00 5.86; Ir -5.38 -1.54 -8.89; Al 2.72 0.00 10.29; Al -1.36 2.35 10.29; Al -1.36 -2.36 10.29; O -5.43 1.46 9.04; Al 4.08 -2.35 10.02; Al 4.08 2.35 10.02; Al 0.00 4.71 10.02; Ir -6.80 0.72 -8.89; Al 1.36 2.35 -10.93; Al 1.36 -2.35 -10.93; Al -2.72 0.00 -10.93; O -6.71 -0.73 9.04; O 1.32 0.70 11.19; O -0.06 -1.50 11.19; O -1.27 0.79 11.19; Al -5.44 0.00 10.29; O 2.81 -1.56 11.19; O -0.06 3.21 11.19; O -2.76 -1.65 11.19; O 4.02 0.86 11.19; O -2.76 3.06 11.19; O -1.27 -3.91 11.19; O -4.13 0.86 11.19; Al 5.44 0.00 -10.93; O -5.35 -1.56 11.19; O -6.84 0.70 11.19"}, "run_times": ["relaxations with the learned potential PET-MAD, which propose the guest's sites, 3 runs (108 to 152 atoms): 198 to 250 s each on 16 vCPUs (AMD EPYC).", "r²SCAN relaxation, 11 runs (108 to 153 atoms): 135 to 655 s each on 8 vCPUs (AMD EPYC, Intel Xeon).", "r²SCAN single point, with a search for lower electronic states, in the DFT code, 8 runs (108 to 153 atoms): 302 to 2,596 s each on 16 vCPUs (AMD EPYC, Intel Xeon, Intel Xeon Platinum 8124M).", "r²SCAN single point, with a search for lower electronic states, in the DFT code, 2 runs (108 to 152 atoms): 42 to 72 s each on one H200.", "PBEsol stresses of the perfect crystal, for its lattice, in the DFT code (1 atoms): 5 s on 16 vCPUs (AMD EPYC).", "PBEsol single point, with a search for lower electronic states, in the DFT code, 4 runs (108 to 152 atoms): 205 to 639 s each on 16 vCPUs (AMD EPYC, Intel Xeon).", "PBEsol single point, with a search for lower electronic states, in the DFT code, 2 runs (108 to 152 atoms): 22 to 34 s each on one H200.", "RPBE stresses of the perfect crystal, for its lattice, in the DFT code (1 atoms): 5 s on 16 vCPUs (AMD EPYC).", "RPBE single point, with a search for lower electronic states, in the DFT code, 4 runs (108 to 152 atoms): 185 to 757 s each on 16 vCPUs (AMD EPYC, Intel Xeon).", "RPBE single point, with a search for lower electronic states, in the DFT code (108 atoms): 30 s on one H100.", "r²SCAN relaxation, 2 runs (152 atoms): 314 to 748 s each on 16 vCPUs (Intel Xeon).", "r²SCAN relaxation, 2 runs (152 atoms): 17 to 24 s each on one H100.", "RPBE single point, with a search for lower electronic states, in the DFT code (152 atoms): 35 s on one H200."]}